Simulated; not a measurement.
{"formula": "LiBO2", "space_group": "P2_1/c", "property": "electric field gradients and quadrupole couplings", "method": {"name": "r²SCAN", "program": "dft", "known_error": "In our tests on 74 crystals, 83 quadrupole couplings of various elements lay typically 10% from the measured ones, and within 25% four times in five, though small ones can be far off."}, "notes": ["The gradients are for atoms at rest. Vzz is the tensor's principal value of largest size. A coupling is the size of eQVzz/h, for the isotope's tabulated quadrupole moment Q (Stone, IAEA, INDC(NDS)-0833, 2021). A site's number counts its element's sites in the structure's order.", "The remaining notes are on the crystal's structure and ground state.", "A real form can lie above another if it is made at high pressure or temperature. DFT can also misrank two forms, as r²SCAN puts rutile above anatase, and hcp Co above bcc.", "The gap in r²SCAN is typically 20 to 30% too narrow, by our tests."], "caution": "Some of these results are doubtful; see the notes after them.", "values": {"sites": {"Li": {"Vzz_1e21_V_per_m2": -0.086, "asymmetry": 0.97, "isotope": "7Li", "quadrupole_coupling_size_MHz": 0.083, "highest_NQR_line_MHz": 0.047}, "B": {"Vzz_1e21_V_per_m2": 2.57, "asymmetry": 0.55, "Vzz_axis": "at 90° to its shortest bond (to O)", "isotope": "11B", "quadrupole_coupling_size_MHz": 2.53, "highest_NQR_line_MHz": 1.32}, "O1": {"Vzz_1e21_V_per_m2": -6.8, "asymmetry": 0.42, "isotope": "17O", "quadrupole_coupling_size_MHz": 4.21, "highest_NQR_line_MHz": 1.22}, "O2": {"Vzz_1e21_V_per_m2": 9.04, "asymmetry": 0.48, "isotope": "17O", "quadrupole_coupling_size_MHz": 5.59, "highest_NQR_line_MHz": 1.61}}}, "structure": {"cell": {"a": 5.819, "b": 4.354, "c": 6.412, "beta": 114.88}, "sites": [["Li", "4e", 0.0654, 0.2123, 0.1546], ["B", "4e", 0.3751, 0.6756, 0.2271], ["O", "4e", 0.144, 0.724, 0.6819], ["O", "4e", 0.415, 0.1441, 0.7411]], "relaxed_in": "r²SCAN", "starting_structure": "a measured one from the Crystallography Open Database"}, "ground_state": {"method": "r²SCAN", "program": "dft", "energy_above_hull_meV_per_atom": 16, "magnetic_order": "none"}, "notes_on_the_results": {"notes": ["By Löwdin's projections, B's p orbital along the axis of Vzz holds 0.53 electrons, and the two across it 0.63 each on average. These counts move charge from anions to cations, so they compare only between sites with like neighbours, and to about 0.03 electron. In our tests an imbalance of under 0.2 electron followed the gradient poorly.", "Where the asymmetry is near 1, Vzz's sign and axis say little.", "The remaining notes are on the crystal's structure and ground state.", "The crystal lies 16 meV per atom above another structure of this formula, a measured one (COD 9009881) in space group I-42d."]}, "run_times": {"this_property": ["r²SCAN single point with electric field gradients (16 atoms, 294 k-points): 4 s on 16 vCPUs (AMD EPYC).", "r²SCAN single point (16 atoms, 294 k-points): 6 s on 16 vCPUs (AMD EPYC).", "Together these used 2.7 vCPU-minutes."]}}